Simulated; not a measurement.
{"formula": "RuOsTe4", "space_group": "P2/m", "property": "relaxed structure and formation energy", "method": {"name": "r²SCAN", "program": "our DFT code", "known_error": "On compounds other than oxides and halides in our tests, it missed measured formation enthalpies by 0.06 eV per atom and volumes by 1.6% on average. Its competing phases and elements may have used any of our builds. Put on one zero, their energies agreed within 0.13 meV per atom in nine of ten, but about one magnetic run in fifty ended in another state."}, "notes": ["A learned potential took the relaxation's first steps, and DFT finished it. No distortion of lower symmetry was looked for, except any that an order of spins or orbitals brings, so the crystal may be unstable against one.", "The values with spin–orbit coupling rest on a further run, with no atom moved. All the others leave it out. In our tests on six compounds, our DFT code and VASP differed by 0.01 eV per atom on average in the coupling's effect on the formation energy.", "The hull is built from a list of measured and predicted phases of these elements, in the same method. Most of those were relaxed by a learned potential and then loosely by DFT, which in a few left the potential's cell as it was.", "In our tests the cohesive energies of 22 transition metals missed by 0.4 eV per atom on average, and a compound carries its elements' errors in proportion.", "A label such as Te1 counts that element's sites, in the structure's order.", "The formation energy is relative to hcp Ru, hcp Os and trigonal Te.", "Our list of phases has no other structure of this formula, so none was compared."], "caution": "Some of these results are doubtful; see the notes after them.", "values": {"formation_energy_eV_per_atom": -0.272, "energy_above_hull_meV_per_atom": 0, "cohesive_energy_eV_per_atom": 4.19, "band_gap_eV": 0.62, "gap_is_direct": false, "least_direct_gap_eV": 1.16, "density_g_per_cm3": 9.57, "volume_Å3_per_atom": 23.19, "magnetic_order": "none", "formation_energy_with_spin_orbit_eV_per_atom": -0.259, "band_gap_with_spin_orbit_eV": 0.58, "least_direct_gap_with_spin_orbit_eV": 1.2, "dimensions_of_bonding": 3, "is_polar": false, "nearest_neighbours_Å": {"Os–Te": 2.64, "Ru–Te": 2.64}, "neighbours": {"Ru": "6 Te (2 at 2.64 and 4 at 2.66 Å) [RuTe₆ octahedron, angles 80 to 100°]", "Os": "6 Te (2 at 2.64 and 4 at 2.66 Å) [OsTe₆ octahedron, angles 80 to 100°]", "Te1": "1 Ru at 2.64 Å, 2 Os at 2.66 Å and 1 Te at 2.91 Å", "Te2": "1 Os at 2.64 Å, 2 Ru at 2.66 Å and 1 Te at 2.91 Å"}, "lowest_mixture_of_other_formulas": [{"formula": "OsTe2", "space_group": "Pnnm", "share_of_atoms": 0.5, "formation_energy_eV_per_atom": -0.146, "structure_is_by_analogy": true}, {"formula": "RuTe2", "space_group": "Pnnm", "share_of_atoms": 0.5, "formation_energy_eV_per_atom": -0.398, "structure_is_from": "the Materials Project"}], "energy_above_that_mixture_meV_per_atom": -1}, "structure": {"cell": {"a": 5.328, "b": 4.056, "c": 6.439, "beta": 89.97}, "sites": [["Ru", "1a", 0, 0, 0], ["Os", "1h", 0.5, 0.5, 0.5], ["Te", "2m", 0.2213, 0, 0.633], ["Te", "2n", 0.2792, 0.5, 0.1329]], "relaxed_in": "r²SCAN", "before_relaxation": {"source": "a calculated one from the Open Quantum Materials Database", "space_group": "P2/m", "cell": {"a": 5.343, "b": 4.078, "c": 6.462, "beta": 90}, "sites": [["Ru", "1a", 0, 0, 0], ["Os", "1h", 0.5, 0.5, 0.5], ["Te", "2m", 0.2224, 0, 0.6336], ["Te", "2n", 0.2777, 0.5, 0.1333]]}}, "notes_on_the_results": {"notes": ["With a gap as narrow as this crystal's, r²SCAN can put the wrong valley lowest, as it does in Ge.", "Through its 6 Te, Ru shares edges with 2 Ru, and corners with 8 Os. Through its 6 Te, Os shares edges with 2 Os, and corners with 8 Ru.", "The OsTe₂ in the mixture lies 15 meV per atom below a measured form, which is in space group Pa-3 (COD 8104490).", "The relaxed crystal is itself among the listed phases, one from OQMD.", "No moments survive from a start with parallel spins.", "The band gap is indirect, from a point near k = (0.36, 0, 0.06) to the zone-boundary point k = (0, 0.5, 0.5). The least direct gap lies at a point near k = (0.05, 0, 0.31). Here k is in the reciprocal axes of the conventional cell.", "Without spin–orbit coupling, a narrow gap in r²SCAN of a compound of Sb, Te, Hg or Tl can be too wide as well as too narrow."]}, "run_times": {"relaxation_and_ground_state": ["The learned potential PET-MAD, first guess at the structure, which DFT may not use (6 atoms): 8 s on 4 vCPUs (AMD EPYC).", "Our DFT code, r²SCAN single point, 4 runs (6 atoms): from 9 s (80 k-points) to 14 s (384 k-points) on 4 vCPUs, summing to 46 s.", "Our DFT code, r²SCAN relaxation (6 atoms, 120 k-points, 7 steps): 15 s on 4 vCPUs (Intel Xeon).", "Our DFT code, r²SCAN single point with band energies (6 atoms, 168 k-points, bands at 253 k-points): 7 s on 16 vCPUs (Intel Xeon).", "Our DFT code, r²SCAN single point with band energies, 2 runs (6 atoms, 168 k-points): 8 s (bands at 35 k-points) and 14 s (bands at 64 k-points) on 4 vCPUs.", "Our DFT code, r²SCAN+SOC single point with band energies (6 atoms, 80 k-points, bands at 16 k-points): 11 s on 16 vCPUs (Intel Xeon).", "Together these used 11 vCPU-minutes."]}}